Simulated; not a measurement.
{"formula": "La2MgMoO6", "space_group": "P-1", "property": "refractive index and optical absorption", "method": {"name": "r²SCAN+U by independent particles, moved to HSE06's gap, without excitons, local fields, phonons or spin–orbit coupling", "program": "dft", "known_error": "We have no test on magnets, and in our tests on 54 other crystals with direct gaps over 1.2 eV, it missed the refractive index measured below the gap by 3% on average."}, "notes": ["Those differ slightly, which adds to the error of any difference between the runs, and can by itself fail a check.", "In a magnet one shift for all transitions is crude, and those within an ion's own shell, which colour many such crystals, are missing. r²SCAN+U misplaces the f levels of La, so the transitions from or to them are unreliable.", "The onsets share the error of HSE06's gap. In our one test on a magnet of a 4d or 5d metal HSE06's gap was about 2 eV wider than the measured one, and in 44 magnetic insulators of 3d metals it missed by 0.7 eV on average.", "The remaining notes are on the crystal's structure and ground state.", "The gap in r²SCAN+U may be too narrow, but a U on Mo or W can also open a gap in a crystal that is really a metal.", "r²SCAN+U can choose the wrong magnetic order, or give one to a crystal that really has none.", "With a U, an order of the d orbitals can distort a crystal far more than it really does."], "caution": "Some of these results are doubtful; see the notes after them.", "structure": {"cell": {"a": 5.598, "b": 5.604, "c": 5.607, "alpha": 119.79, "beta": 118.8, "gamma": 90.17}, "sites": [["La", "2i", 0.2357, 0.7377, 0.4898], ["Mg", "1a", 0, 0, 0], ["Mo", "1e", 0.5, 0.5, 0], ["O", "2i", 0.1912, 0.3008, 0.9862], ["O", "2i", 0.1987, 0.3063, 0.4966], ["O", "2i", 0.3488, 0.8392, 0.0887]], "relaxed_in": "r²SCAN+U (U = 2.7 eV on Mo)", "starting_structure": "a calculated one from the Materials Project"}, "values": {"refractive_index_at_long_wavelengths": 2.2, "electronic_permittivity": 4.85, "refractive_index_at_589_nm": 2.28, "refractive_index_at_589_nm_by_polarisation": {"at 30° from c": 2.22, "at 22° from a": 2.29, "at 26° from b": 2.33}, "birefringence_at_long_wavelengths": 0.089, "birefringence_at_589_nm": 0.109, "abbe_number": null, "onset_of_direct_absorption_at_1_per_μm_eV": 2.15, "onset_above_band_gap_eV": 0.36, "onset_of_direct_absorption_at_10_per_μm_eV": 3.58, "direct_absorption_at_589_nm_per_μm": 0.92, "efficiency_of_an_ideal_solar_cell_0.5_μm_thick_by_direct_absorption_percent": 7.8}, "ground_state": {"method": "r²SCAN+U", "program": "dft", "energy_above_hull_meV_per_atom": 0, "magnetic_order": "antiferromagnetic"}, "notes_on_the_results": {"notes": ["Every transition is moved up by 0.24 eV, which makes the least direct gap 1.81 eV, as in HSE06. The band gap in HSE06 is 1.79 eV, and without phonons nothing is absorbed between the two.", "The transition across r²SCAN+U's least direct gap is forbidden or nearly so: its Kane energy 2|p|²/m is under 0.01 eV. The first transition at that point whose mean Kane energy is 1 eV or more lies 2.94 eV higher.", "Direct absorption that is under 1 per μm, but can still matter in a thick piece, begins at the least direct gap of 1.81 eV.", "Some polarisation reaches 1 per μm at 1.94 eV, but from 2.30 to 2.91 eV none does, and only at 3.48 eV do they all. The first polarisation lies at 15° from b and the last at 37° from b, 33° apart. In between, the strongest absorption falls back to 0.00 per μm, at 2.56 eV.", "Up to 9 eV, the mean ε₂, smoothed by 0.1 eV, has peaks of 0.16 at 2.1 eV, 0.80 at 3.6 eV, 2.0 at 4.2 eV and 5.2 at 6.1 eV.", "Light of 589 nm lies above the direct gap, so the index there is the real part of a complex one, which we haven't tested and which can change fast with the wavelength. The mean index rises by 0.0245 from 656 to 486 nm, for an Abbe number of 52.3, which doesn't count, since the crystal absorbs at or near those wavelengths.", "Sunlight (AM1.5G) offers 19.9 mA/cm² above the band gap of 1.79 eV, of which a film 500 nm thick on a mirror, with no reflection at its front, absorbs 5.8. With only the radiative loss of a perfect absorber with that gap, a film's efficiency would be 7.8%.", "A weaker band lies below the main absorption, and the onset at 1 per μm may be either's.", "HSE06 can hold up moments and open a false gap in a compound of a 4d or 5d metal that is really a metal, as many ruthenates and molybdates are.", "The remaining notes are on the crystal's structure and ground state.", "The crystal's relaxation began in space group R-3 with 10 atoms in the primitive cell, and didn't keep that symmetry.", "Learned potentials relaxed some other structures of this formula and put them higher, and DFT didn't calculate them, so one may still be lower."]}, "run_times": {"this_property": ["HSE06 single point with band energies (20 atoms, 36 k-points, bands at 6 k-points, spin-polarised): 52 s on 16 vCPUs (AMD EPYC).", "PBEsol+U single point, 2 runs (20 atoms, 12 k-points, spin-polarised): 8 to 11 s each on 4 vCPUs.", "PBEsol+U search for the lowest filling of the orbitals (20 atoms, 12 k-points, spin-polarised, light settings): 47 s on 4 vCPUs (Intel Xeon 6975P-C).", "HSE06 single point with band energies (20 atoms, 36 k-points, bands at 6 k-points, spin-polarised): 5.7 min on 16 vCPUs (AMD EPYC).", "r²SCAN+U single point with independent-particle optics (20 atoms, 196 k-points, 197 bands, k·p interpolation between the k-points, spin-polarised): 2.0 min on 16 vCPUs (AMD EPYC).", "r²SCAN+U single point with independent-particle optics (20 atoms, 196 k-points, 1 k-point for the optics, 86 empty bands, spin-polarised): 1.9 min on 16 vCPUs (AMD EPYC).", "Together these used 2.9 vCPU-hours."]}}